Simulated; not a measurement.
{"formula": "ZrCoBi", "space_group": "F-43m", "property": "point defect", "of": {"defect": "Zr vacancy"}, "method": {"name": "HSE06 supercell at one k-point, with the atoms held where r²SCAN left them after a search in PBEsol, and corrected for its size", "program": "VASP 6.6.1, with our DFT code for the band gap and the permittivities, and pydefect 0.10.1 for the correction", "known_error": "This sort of defect wasn't checked systematically, but donors' levels deeper than 0.1 eV were 0.3 eV from measured ones on average, and anion vacancies' 0.5 eV."}, "notes": ["Each charge's spin was chosen in PBEsol, at a k-point that splits degenerate levels, so a higher one may be the true one.", "HSE06 may make the gap of a non-magnetic compound of Co far too wide, as it does pyrite's by over 1 eV, so levels may lie nearer one edge or both than is given."], "caution": "Some of these results are doubtful; see the notes after them.", "structure": {"cell": {"a": 6.184}, "sites": [["Zr", "4a", 0, 0, 0], ["Co", "4c", 0.25, 0.25, 0.25], ["Bi", "4b", 0.5, 0.5, 0.5]], "relaxed_in": "r²SCAN", "starting_structure": "a calculated one from the Materials Project"}, "values": {"host_band_gap_eV": 1.31}, "ground_state": {"method": "r²SCAN", "program": "our DFT code", "energy_above_hull_meV_per_atom": 0, "magnetic_order": "none"}, "notes_on_the_results": {"notes": ["Charges from +2 to −4 were calculated, in a supercell of 48 atoms whose images lie 10.7 Å apart. There, at one mean-value k-point, away from Γ, VASP relaxed 18 defect structures with PBEsol, and then, with r²SCAN, the best at each charge that the defect held. A relaxation stops, often at its first step in the second functional, once it is predicted to gain under 4 meV more in the first or 8 meV in the second, and that gain is counted. One that runs out of steps may have up to 50 meV left. The size correction (after Kumagai and Oba) uses a static permittivity of 28.", "VASP then ran HSE06 on six of the defect's structures and on the perfect cell, with the atoms held. Those are the states that were stable in r²SCAN or might become so, and the hybrid hasn't tested any other charge. The valence-band top is the perfect cell's highest level, moved by r²SCAN's step from its k-point to the true top, and the gap of 1.3 eV is HSE06's by our DFT code. These values leave out spin–orbit coupling, which narrows the ground state's gap by 0.03 eV.", "A carrier is widely spread in the hybrid. In so small a cell its exchange with itself and the size correction then make its level too deep, so that isn't settled.", "As the Fermi level rises through the gap, the defect's charge seems to go from 0 to −1. (0/−1) isn't settled, and came out 1.23 eV above the valence-band top and 0.08 eV below the conduction-band bottom. No positive state was found to be stable in the gap.", "Counting from the valence-band top, the study from r²SCAN's energies, in the same gap, has (0/−1) at 0.58 eV; (−1/−3) at 1.01 eV; (−3/−4) at 1.13 eV.", "At a charge of 0, with two unpaired electrons and 74% of the atoms' spin on four Co, its 4 nearest Co (at first 2.68 Å away) move about 0.05 Å inwards, and its 6 nearest Bi (at first 3.09 Å away) move by under 0.05 Å on average. At a charge of −1, with three unpaired electrons and 68% of the atoms' spin on four Co, its 4 nearest Co (at first 2.68 Å away) move by under 0.05 Å on average, and its 6 nearest Bi (at first 3.09 Å away) move about 0.05 Å inwards.", "At a charge of −1 a carrier has a wide orbital, which in so small a cell gains up to 0.14 eV too much by exchange with itself, so it may be bound that much less.", "At a charge of 0 and −1 the host's own atoms have taken moments in the hybrid, which the runs without spin lack. That can make it far too stable, so these levels and energies can't be trusted.", "The remaining notes are on the crystal's structure and ground state.", "Spin–orbit coupling narrows the gap in r²SCAN little, if at all. In our tests on such compounds of Pb, Bi or Po, that gap was typically 20 to 30% narrower than HSE06's, which may itself be too wide."]}, "run_times": {"this_property": ["Our DFT code, r²SCAN single point (3 atoms, 6×6×6 k-mesh): 4 s on 4 vCPUs (AMD EPYC).", "Our DFT code, HSE06 single point with band energies (3 atoms, 6×6×6 k-mesh, bands at 2 k-points): 18 s on 16 vCPUs (AMD EPYC).", "Our DFT code, r²SCAN single point with band energies (3 atoms, 7×7×7 k-mesh, bands at 4 k-points): 5 s on 4 vCPUs (AMD EPYC).", "Our DFT code, r²SCAN DFPT Γ-point phonons, permittivity and Born charges with their ground state (3 atoms, 6×6×6 k-mesh, further k-points of its own for the field's response): 10 s on 4 vCPUs (AMD EPYC).", "pydefect, finite-size charge corrections, 26 runs: 2 to 3 s each on 4 vCPUs, summing to 53 s.", "Its runs, timed or not, include those on the perfect crystal, and the semilocal search for the defect's structures."]}}